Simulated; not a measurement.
{"formula": "CsH", "space_group": "Fm-3m", "property": "the elastic constants, and the bulk, shear and Young's moduli, in HSE06", "method": {"name": "small strains in HSE06, starting from the crystal as relaxed in HSE06", "program": "dft", "run_in": "HSE06", "as_run": ["The DFT code strained the relaxed crystal in HSE06. Its stresses are corrected for a coarse k-mesh by runs of r²SCAN."], "in_general": "The crystal is relaxed in HSE06, with D3 dispersion if its ground state is in HSE06+D3 or has layers, chains or molecules, and strained slightly along each independent direction, in its magnetic order. Each cell's atoms are relaxed on a coarse k-mesh, and r²SCAN's change of stress on a fine one corrects for that, except in magnetic, correlated or nearly gapless insulators. The moduli are Hill's means at 0 K. The DFT code relaxes the crystal and each strained cell's atoms, and gives the stresses. Our own scripts combine them and fit the constants."}, "notes": ["The DFT code strained the relaxed crystal in HSE06. Its stresses are corrected for a coarse k-mesh by runs of r²SCAN."], "values": {"bulk_modulus_in_HSE06_in_GPa": 10, "shear_modulus_in_HSE06_in_GPa": 7, "Young's_modulus_in_HSE06_in_GPa": 17}, "structure": {"cell": {"a": 6.39}, "sites": [["Cs", "4a", 0, 0, 0], ["H", "4b", 0.5, 0.5, 0.5]], "relaxed_in": "HSE06", "starting_structure": "a measured one from the Crystallography Open Database"}, "notes_on_the_results": {"notes": ["Elastic constants in GPa (atoms relaxed under strains of about 1%): C₁₁ = 22.9, C₁₂ = 3.2, C₄₄ = 5.7.", "A polycrystal, by Hill's mean: bulk modulus 9.8 GPa, shear modulus 7.1 GPa, Young's modulus 17.2 GPa, Poisson's ratio 0.21.", "Held at the hybrid's lattice and not its own, and with its atoms relaxed, r²SCAN gives a bulk modulus of 9.5 GPa and a shear modulus of 6.6 GPa."]}, "run_times": {"this_calculation": ["r²SCAN relaxation in a fixed cell for the elastic constants, 3 runs (2 atoms, 7×7×7 k-mesh, 1 step): 2 to 6 s each on 4 vCPUs (AMD EPYC), summing to 11 s.", "HSE06 relaxation in a fixed cell for the elastic constants, 2 runs (2 atoms, 4×4×4 k-mesh, 1 step): 4 to 6 s each on 16 vCPUs (AMD EPYC).", "r²SCAN single point for the elastic constants, 4 runs (2 atoms): from 1 s (4×4×4 k-mesh) to 3 s (7×7×7 k-mesh) on 4 vCPUs (AMD EPYC), summing to 7 s.", "Together these used 3.9 vCPU-minutes."]}}